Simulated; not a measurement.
{"formula": "NaClO4·H2O", "space_group": "C2/c", "property": "band gap", "method": {"name": "HSE06, without phonons or spin–orbit coupling, but for the values that name the coupling", "program": "dft"}, "notes": ["HSE06's band edges were sought on its k-mesh, at points where the ground state's bands lie at or near their edges, and where its own levels pointed to a narrower gap. So a place that symmetry doesn't fix is usually taken from those bands, and is only rough.", "Coordinates of k are in the reciprocal axes of the conventional cell."], "values": {"band_gap_eV": 7.57, "gap_type": "indirect, but nearly direct", "valence_top_at": "near k = (0.7, 0, −0.56)", "conduction_bottom_at": "Γ", "least_direct_gap_eV": 7.59, "least_direct_gap_at": "Γ", "band_gap_with_spin_orbit_eV": 7.57}, "structure": {"cell": {"a": 15.365, "b": 5.502, "c": 10.93, "beta": 109.79}, "sites": [["Na", "4c", 0.25, 0.25, 0], ["Na", "4e", 0, 0.5392, 0.25], ["H", "8f", 0.1072, 0.426, 0.5187], ["H", "8f", 0.1467, 0.3082, 0.422], ["Cl", "8f", 0.1274, 0.0262, 0.1962], ["O", "8f", 0.068, 0.1814, 0.6459], ["O", "8f", 0.0758, 0.2485, 0.1554], ["O", "8f", 0.1274, 0.4638, 0.4461], ["O", "8f", 0.1611, 0.0158, 0.3377], ["O", "8f", 0.2044, 0.0183, 0.1493]], "relaxed_in": "r²SCAN", "starting_structure": "a measured one from the Crystallography Open Database"}, "ground_state": {"method": "r²SCAN", "program": "dft", "energy_above_hull_meV_per_atom": 46, "band_gap_eV": 6.32, "magnetic_order": "none"}, "notes_on_the_results": {"notes": ["Spin–orbit coupling doesn't change the gap in r²SCAN on this structure, and so is taken not to change HSE06's."], "on_the_method": {"known_error": "In our tests on 19 crystals other than halides to which it gave over 6 eV, HSE06 missed the measured gap, mostly an edge of absorption, by 0.65 eV on average, and was usually too narrow."}}, "run_times": {"this_property": ["HSE06 single point with band energies (36 atoms, 16 k-points, bands at 4 k-points): 28 s on 16 vCPUs (AMD EPYC).", "r²SCAN+SOC single point with band energies (36 atoms, 24 k-points, with a search for the band edges over many further k-points): 27 s on 16 vCPUs (AMD EPYC).", "Together these used 15 vCPU-minutes.", "Of these, the runs added for a study of the band edges with spin–orbit coupling (methods run: r²SCAN+SOC) used 7.2 vCPU-minutes.", "A calculation may also rest on runs that weren't added for it."]}}